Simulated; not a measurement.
{"formula": "Pb2PtO6", "space_group": "Pnnm", "property": "Bader charges", "method": {"name": "r²SCAN, with Bader's analysis of the density", "program": "our DFT code", "known_error": "In our tests on over 100 crystals, our DFT code's and VASP's mean charges of an element differed by 0.01 e in the median, and by about 0.3 e at most, in perchlorates, where our DFT code's match a calculation with all the electrons."}, "notes": ["A Bader charge is not an oxidation state: in a salt it's usually smaller, and in an alloy it also counts how the atoms share the space.", "Our own script averages the atoms' charges, and gives any maximum of the density on a bond between two like atoms of a non-metal or metalloid to those atoms.", "The values leave out spin–orbit coupling."], "caution": "The crystal's structure or ground state is in some doubt; see the notes after the results.", "values": {"mean_charges_e": {"Pb": 2.11, "Pt": 1.73, "O": -0.99}, "mean_basin_volumes_Å3": {"Pb": 14.9, "Pt": 12.4, "O": 13.8}}, "structure": {"cell": {"a": 4.942, "b": 5.628, "c": 8.975}, "sites": [["Pb", "4e", 0, 0, 0.1898], ["Pt", "2c", 0, 0.5, 0], ["O", "4g", 0.1984, 0.1938, 0], ["O", "8h", 0.2189, 0.6605, 0.1568]], "relaxed_in": "r²SCAN", "starting_structure": "a calculated one from the Alexandria database"}, "ground_state": {"method": "r²SCAN", "program": "our DFT code", "energy_above_hull_meV_per_atom": 18, "magnetic_order": "none"}, "notes_on_the_results": {"notes": ["The remaining notes are on the crystal's structure and ground state.", "In r²SCAN, a gap as narrow as this crystal's is often half the real one, or less."]}, "run_times": {"this_property": ["Our DFT code, r²SCAN single point with Bader charges (18 atoms, 150 k-points): 48 s on 4 vCPUs (Intel Xeon)."]}}